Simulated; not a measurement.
{"formula": "Na3AsSe3", "space_group": "P2_13", "property": "band gap under pressure", "method": {"name": "r²SCAN+rVV10, from cells of slightly less and more volume with the shape and atoms relaxed, at 0 K", "program": "dft", "known_error": "In our tests of r²SCAN on nine mostly stiff crystals without moments, the gap's dE/d ln V was on average 1.0 eV from the measured one and its dE/dP 7 meV per GPa, though a soft crystal's error per GPa can be many times that."}, "notes": ["The remaining notes are on the crystal's structure and ground state.", "The gap in r²SCAN+rVV10 is typically 20 to 30% too narrow, by our tests."], "caution": "Some of these results are doubtful; see the notes after them.", "structure": {"cell": {"a": 8.814}, "sites": [["Na", "4a", 0.0829, 0.0829, 0.0829], ["Na", "4a", 0.3142, 0.3142, 0.3142], ["Na", "4a", 0.8231, 0.8231, 0.8231], ["As", "4a", 0.5294, 0.5294, 0.5294], ["Se", "12b", -0.0006, 0.2294, 0.3884]], "relaxed_in": "r²SCAN+rVV10", "starting_structure": "a calculated one from the Materials Project"}, "values": {"gap_slope_with_pressure_meV_per_GPa": -12.8, "gap_slope_with_log_volume_eV": 0.3, "least_direct_gap_slope_with_log_volume_eV": 0.44, "hydrostatic_bulk_modulus_GPa": 23.2}, "ground_state": {"method": "r²SCAN+rVV10", "program": "dft", "energy_above_hull_meV_per_atom": 0, "band_gap_eV": 2.34, "magnetic_order": "none"}, "notes_on_the_results": {"notes": ["With 2% less and more volume (steps of 0.02 in ln V), and the shape and atoms relaxed, the pressure changes by +0.49 and −0.44 GPa, which is a bulk modulus of 23.2 GPa.", "The r²SCAN+rVV10 gap changes by −6 meV when squeezed and by +6 meV when stretched, so dE/d ln V is 0.30 eV and dE/dP is −12.8 meV per GPa.", "The least direct gap changes by −9 meV when squeezed and by +8 meV when stretched, so its dE/d ln V is 0.44 eV and its dE/dP is −19.0 meV per GPa.", "A slope of under 1 eV in the volume is within the method's error, so even its sign is unsure."]}, "run_times": {"this_property": ["r²SCAN+rVV10 relaxation in a fixed cell, 3 runs (28 atoms, 54 k-points): from 29 s (3 steps) to 45 s (5 steps) on 16 vCPUs (AMD EPYC), summing to 1.9 min.", "r²SCAN+rVV10 single point with band energies, 3 runs (28 atoms, 3×3×3 k-mesh, bands at 11 k-points): 10 to 14 s each on 16 vCPUs (AMD EPYC), summing to 37 s.", "Together these used 41 vCPU-minutes."]}}